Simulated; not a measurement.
{"formula": "Y3Au4Zn7", "space_group": "C2/m", "property": "optical response and colour of a metal", "method": {"name": "r²SCAN", "program": "dft", "known_error": "In our tests on 21 metals, its reflectance near 633 nm missed the measured one by 4 percentage points in the median, but by 19 to 28 in copper, TiN and AuAl₂, and in an earlier test by 38 in VN."}, "notes": ["The spectrum is that of independent particles, without local fields or spin–orbit coupling. The free electrons' damping isn't calculated, but taken as 0.1 eV. The transitions between bands are smeared by 0.1 eV, and their lifetimes, which would smooth peaks and dips, are left out.", "A reflectance is a flat surface's at normal incidence, and the colour is that of its mirror reflection in daylight. They and ε are means over polarisations. The film is free-standing and has that mean ε, and the sunlight is AM1.5G. The sphere is far smaller than the wavelength, and a value for a range is a mean over photon energy.", "r²SCAN puts the filled d bands of Au too high, so any transitions from them begin too low, in a true metal by some tenths of an eV.", "The lowest plasmon is taken as the first energy at which ε₁ rises through zero with an ε₂ under 2, or under 5 if that zero is sharp. The strongest peak of energy loss can lie far higher. Over 8 eV ε₁ often grazes zero, so the plasmon can be many eV wide, and another zero could have counted. Its energy hasn't been tested against measurement."], "values": {"unscreened_plasma_energy_of_free_electrons_eV": 3.86, "least_unscreened_plasma_energy_over_polarisations_eV": 3.1, "polarisation_of_plasmon_and_onset": "in the direction in which the crystal conducts best", "lowest_plasmon_eV": 12.68, "interband_onset_eV": null, "reflectance_percent": {"450 nm": 56, "550 nm": 60, "633 nm": 66, "650 nm": 67}, "permittivity_at_633_nm": {"ε1": -11, "ε2": 17}, "interband_ε2": {"0.5 eV": 103, "0.75 eV": 61, "1 eV": 43, "1.25 eV": 34, "1.5 eV": 29, "2 eV": 16, "3 eV": 9.7, "5 eV": 7.7}, "plasmonic_quality_−ε1/ε2_at_633_nm": 0.64, "colour_CIELAB": {"L*": 82, "a*": 4, "b*": 5, "C*": 6}, "sunlight_absorbed_by_an_opaque_piece_percent": 33, "daylight_through_a_10_nm_film_percent": 29, "width_of_hyperbolic_range_eV": 0.0, "absorption_of_a_small_sphere_in_water_um2_per_um3": {"400 to 700 nm": 20, "700 to 1350 nm": 4.1}, "mean_interband_ε2_from_800_to_2500_nm": 49}, "structure": {"cell": {"a": 15.698, "b": 4.431, "c": 8.958, "beta": 124.04}, "sites": [["Y", "2a", 0, 0, 0], ["Y", "4i", 0.2941, 0, 0.2913], ["Au", "4i", 0.1278, 0, 0.8458], ["Au", "4i", 0.3437, 0, 0.7071], ["Zn", "2c", 0, 0, 0.5], ["Zn", "4i", 0.138, 0, 0.4265], ["Zn", "4i", 0.3351, 0, 0.9842], ["Zn", "4i", 0.4994, 0, 0.6756]], "relaxed_in": "r²SCAN", "starting_structure": "a calculated one from the Alexandria database"}, "ground_state": {"method": "r²SCAN", "program": "dft", "energy_above_hull_meV_per_atom": 0, "magnetic_order": "none"}, "notes_on_the_results": {"notes": ["The free electrons' plasma energy is 3.86 eV (4.6 along b, 3.7 at 48° from a and 3.1 at 14° from c). The plasmon is given for light polarised in the direction in which the crystal conducts best. That polarisation's ε₁ first rises through zero at 4.20 eV, but with an ε₂ of 7.2 that is too damped to count as a plasmon. The lowest zero that is sharp, or has little loss, is the plasmon at 12.68 eV.", "For light polarised in the direction in which the crystal conducts best, the ε₂ of the transitions between bands is already over 1 at 0.3 eV, the lowest energy that is looked at, so no onset is given. A clear window, in which it stays under 1 just above the plasmon, is looked for only where the plasmon lies under 5 eV.", "At 633 nm, by axis, ε is −16 + 24i at 9° from c, −11 + 12i along b and −6.5 + 16i nearly perpendicular to the bc plane. Depending on the polarisation, the reflectance runs from 59 to 71%, a contrast of 11 points by the unrounded values.", "The absorption of a small sphere of it in water has no strong, clear peak between 0.5 and 5 eV, but rises to 64 μm² per μm³ by 5 eV. The sphere's plasmon needs ε₁ near −3.5 and a small ε₂.", "From 4.21 eV to 4.71 eV, ε₁ is negative for one polarisation and positive for another. But to count as hyperbolic it has to be larger in size than ε₂ in both, and no such range is 0.05 eV wide. Within that stretch it comes nearest at 4.52 eV, where ε is −1.6 + 6.8i perpendicular to the bc plane and 0.61 + 8.2i along b."]}, "run_times": {"this_property": ["r²SCAN single point with independent-particle optics (14 atoms, 240 k-points, 120-point k-mesh for the optics, 190 bands, k·p interpolation between the k-points): 74 s on 16 vCPUs (AMD EPYC)."]}}